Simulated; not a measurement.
{"formula": "TlPuVCl6", "space_group": "P-31c", "property": "refractive index and optical absorption", "method": {"name": "r²SCAN+U+rVV10 by independent particles, moved to HSE06's gap, without excitons, local fields, phonons or spin–orbit coupling", "program": "dft", "known_error": "We have no test on magnets, and in our tests on 54 other crystals with direct gaps over 1.2 eV, it missed the refractive index measured below the gap by 3% on average."}, "notes": ["Spin–orbit coupling, which is left out, splits a partly filled f shell, and may change the gap and this spectrum markedly.", "The onsets share the error of HSE06's gap. We have no test on such magnets, and in our tests on four magnetic dioxides of actinides HSE06 missed the measured gap by 0.3 eV on average.", "The remaining notes are on the crystal's structure and ground state.", "A partly filled 5f shell has several states in r²SCAN, and a calculation can end in one that is up to 0.1 eV per atom above the lowest, with another gap and another ranking of the magnetic orders.", "r²SCAN puts the filled 5f levels of plutonium too high and the empty ones too low, so the real gap may be much wider than r²SCAN's, as it was by 1.5 to 2 eV in our tests of three dioxides.", "With spin–orbit coupling a gap in r²SCAN+U+rVV10 is usually too narrow, so it needn't be nearer the real one than the gap without.", "r²SCAN+U+rVV10 can choose the wrong magnetic order, or give one to a crystal that really has none."], "caution": "Some of these results are doubtful; see the notes after them.", "values": {"refractive_index_at_long_wavelengths": 1.8, "electronic_permittivity": 3.24, "refractive_index_at_589_nm": 1.84, "refractive_index_at_589_nm_by_polarisation": {"across c": 1.86, "along c": 1.8}, "birefringence_at_long_wavelengths": 0.047, "birefringence_at_589_nm": 0.076, "abbe_number": 16, "onset_of_direct_absorption_at_1_per_μm_eV": 2.8, "onset_above_band_gap_eV": 0.05, "onset_of_direct_absorption_at_10_per_μm_eV": 2.95, "direct_absorption_at_589_nm_per_μm": 0, "efficiency_of_an_ideal_solar_cell_0.5_μm_thick_by_direct_absorption_percent": 5.1}, "structure": {"cell": {"a": 6.801, "c": 13.46}, "sites": [["Tl", "2b", 0, 0, 0], ["Pu", "2c", "1/3", "2/3", 0.25], ["V", "2d", "2/3", "1/3", 0.25], ["Cl", "12i", 0.0255, 0.3802, 0.641]], "relaxed_in": "r²SCAN+U+rVV10 (U = 1 eV on V)", "starting_structure": "a calculated one from the Alexandria database"}, "ground_state": {"method": "r²SCAN+U+rVV10", "program": "dft", "energy_above_hull_meV_per_atom": 66, "magnetic_order": "antiferromagnetic"}, "notes_on_the_results": {"notes": ["Every transition is moved up by 1.60 eV, which makes the least direct gap 2.76 eV, as in HSE06. That is also its band gap, to within 0.02 eV.", "The transition across r²SCAN+U+rVV10's least direct gap is forbidden or nearly so: its Kane energy 2|p|²/m is under 0.01 eV. No transition at that point up to 3.0 eV higher has a mean Kane energy of 1 eV.", "Some polarisation reaches 1 per μm at 2.77 eV, and each has done so by 4.57 eV. But they don't all reach it at once until 4.79 eV. By axis, it is first reached at 2.79 eV across c and 4.69 eV along c.", "Up to 10 eV, the mean ε₂, smoothed by 0.1 eV, has peaks of 0.62 at 3.0 eV, 1.3 at 5.4 eV, 1.2 at 6.0 eV and 4.7 at 8.5 eV.", "Sunlight (AM1.5G) offers 3.5 mA/cm² above the band gap of 2.75 eV, of which a film 500 nm thick on a mirror, with no reflection at its front, absorbs 2.3. With only the radiative loss of a perfect absorber with that gap, a film's efficiency would be 5.1%. That is as uncertain as the absorption near the edge.", "The shift exceeds the gap that it corrects, so the strength of the absorption near the edge is uncertain. Where that absorption is strong, the index is uncertain too, even at long wavelengths. In a magnet one shift for all transitions is crude, and those within an ion's own shell, which colour many such crystals, are missing. Its magnetic order, with its orbitals, has less symmetry than the given structure, and so adds to any difference between polarisations. Domains, or warmth, would average that part out. With Tl and Pu, spin–orbit coupling could lower the edge by anything from almost nothing to about 1.2 eV, and no value from this spectrum is corrected for that. If p, d or f levels of Tl and Pu form a band edge, spin–orbit coupling mixes them, which can brighten a weak or forbidden transition, though not one that parity forbids, and can shrink the spread between polarisations. r²SCAN+U+rVV10 misplaces the f levels of Pu, so the transitions from or to them are unreliable.", "The order of its spins splits polarisations that the given structure makes alike, so the spread of the onsets is unsure, and the birefringence may owe something to that order.", "The remaining notes are on the crystal's structure and ground state.", "The ground state's moments on plutonium are the spins alone, without the orbital moments that spin–orbit coupling brings. The real moments on plutonium, and their order, may be quite different, or they may vanish.", "In its magnetic order, a distortion strains the crystal by up to 0.7% and shifts atoms by up to 0.03 Å, which is averaged out in the structure that is given.", "The ground state's band edges weren't searched for again with spin–orbit coupling, so its gap with that may be too wide."]}, "run_times": {"this_property": ["HSE06 single point with band energies, 2 runs (36 atoms, 6 k-points, bands at 6 k-points, spin-polarised): 23 min each on 32 vCPUs (Intel Xeon).", "PBEsol+U single point, 2 runs (36 atoms, 4 k-points, spin-polarised): 62 s to 1.7 min each on 4 vCPUs (Intel Xeon).", "PBEsol+U search for the lowest filling of the orbitals (36 atoms, 4 k-points, spin-polarised, light settings): 2.5 min on 16 vCPUs (Intel Xeon).", "r²SCAN+U+rVV10 single point with independent-particle optics (36 atoms, 54 k-points, 256 empty bands, k·p interpolation between the k-points, spin-polarised): 79 min on 32 vCPUs (Intel Xeon).", "r²SCAN+U+rVV10 single point with independent-particle optics (36 atoms, 54 k-points, 1 k-point for the optics, 124 empty bands, spin-polarised): 4.0 min on 16 vCPUs (Intel Xeon).", "Together these used 69 vCPU-hours."]}}